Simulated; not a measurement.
{"formula": "Tb3GaO6", "space_group": "Cmc2_1", "property": "large polarons", "method": {"name": "r²SCAN, by Fröhlich's model and Feynman's solution of it, from the band masses, the Born charges and the vibrations at Γ", "program": "our DFT code", "known_error": "In our tests on six simple semiconductors and halides, the electrons' coupling lay within 20% of the value that follows from measurements in five (listed by Devreese, arXiv:cond-mat/0004497) and was half of it in CuCl (whose measured phonon we took from memory), and holes, edges of d or f bands and compounds of Pb, Bi or Po weren't tested; none of those tests used our PAW files with 4f in the core."}, "notes": ["With 4f held in the core, the band edges are those of the other electrons, and the real crystal may have a 4f level between them.", "Masses are in electron masses, at the polar phonons' energy from each band edge, and α is the Fröhlich coupling. The model leaves out short-range forces, which can trap a carrier whatever its α.", "Here k is in the reciprocal vectors of the cell that is given.", "The remaining notes are on the crystal's structure and ground state.", "Tb is calculated as trivalent, with its 4f electrons held in the core, so their moment and levels are left out. Its PAW file is pslibrary's, regenerated with an added f projector that was set by agreement with VASP.", "Tb's filled 4f level can really lie above the anions' bands, and narrow the gap greatly.", "The gap in r²SCAN is usually too narrow, unless a real 4f level lies inside it."], "structure": {"cell": {"a": 8.885, "b": 11.135, "c": 5.429}, "sites": [["Tb", "4a", 0, 0.1026, 0], ["Tb", "8b", 0.1929, 0.3946, 0.0473], ["Ga", "4a", 0, 0.3071, 0.5786], ["O", "4a", 0, 0.2841, 0.2439], ["O", "4a", 0, 0.4606, 0.7187], ["O", "8b", 0.1573, 0.237, 0.7549], ["O", "8b", 0.1601, 0.0158, 0.2747]], "relaxed_in": "r²SCAN", "starting_structure": "a measured one from the Crystallography Open Database"}, "values": {"electron_frohlich_coupling": 1.79, "electron_polaron_binding_meV": 120, "electron_polaron_mass_m_e": 0.66, "hole_frohlich_coupling": 4.7, "hole_polaron_binding_meV": 330, "hole_polaron_mass_m_e": null, "mean_longitudinal_polar_phonon_meV": 66}, "ground_state": {"method": "r²SCAN", "program": "our DFT code", "energy_above_hull_meV_per_atom": 0, "magnetic_order_without_4f_moments": "none"}, "notes_on_the_results": {"notes": ["ε∞ is 3.90 and ε₀ is 13.4, and 1/ε∞ − 1/ε₀, as a mean over directions, is 0.182. The longitudinal polar modes that screen most lie between 51 and 84 meV.", "Electrons, at Γ: the conductivity mass is 0.47, and α uses ⟨√m⟩² = 0.46. Summed over the polar modes, α is 1.79, and with a mean phonon of 66 meV the length √(ħ/2mω) is 11.3 Å. The polaron is bound by 120 meV, and its mass is 0.66.", "Holes, at the zone-boundary point k = (0, 1, 0): the conductivity mass is 2.2, and α uses ⟨√m⟩² = 3.1. Summed over the polar modes, α is 4.70, and with a mean phonon of 65 meV the length √(ħ/2mω) is 4.3 Å. The polaron is bound by 330 meV, and its mass is 14. With the band's anisotropy, the coupling adds to the polaron's mass, to first order, as α = 7.31 would in a round band. By direction and band, the masses run from about 0.70 to 13 or more, so one mass stands for them only roughly. The polaron's mass counts as no value, since at so strong a coupling it rises steeply with any error in α, and the carrier may trap itself. Many carriers would lie further from the edge than the band was followed, so the conductivity mass and the polaron's mass are rough.", "Each band within 0.12 eV of an edge is calculated out to 0.4 Å⁻¹ from it, and interpolated smoothly between the calculated directions. The conductivity mass is from the carriers' mean squared speed in those bands, by Boltzmann's weights. Their kT is set to two fifths of the phonons' energy, so that a parabolic band's current would be carried at that energy.", "For the coupling and the range of masses, a band is taken as a parabola in each direction, which understates α and the polaron's mass where it flattens further out. Where it doesn't reach the phonons' energy, the parabola is fitted where it comes nearest to that, and is rough. In the coupling, a split-off band counts by its Boltzmann factor at 300 K, or is left out if it's over 0.04 eV away and flat in some direction. A polaron's mass is the conductivity mass times the factor that Feynman's whole solution gives for the ellipsoid that best fits its band."]}, "run_times": {"this_property": ["Our DFT code, r²SCAN DFPT Γ-point phonons, permittivity and Born charges with their ground state (20 atoms, 48 k-points, 96-point k-mesh for the field's response in a reduced basis): 1.7 min on one H100 GPU.", "Our DFT code, r²SCAN single point with band energies, 2 runs (20 atoms, 48 k-points, bands at 56 k-points): 8 to 13 s each on 16 vCPUs (AMD EPYC).", "Together these used 5.6 vCPU-minutes and 1.7 min of an H100."]}}